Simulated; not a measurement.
{"formula": "Na3Ca2TcO6", "space_group": "C2/m", "property": "orbital make-up of the electronic states", "method": {"name": "r²SCAN, with Löwdin's projections of the states", "program": "our DFT code", "known_error": "In our tests on 61 crystals, our DFT code and VASP agreed within 0.05 eV on a centre and 1 point on a share nine times in ten, but another choice of orbitals often changes a share by 10 to 60% of itself, and typically moves a centre by 0.1 eV, or by 0.3 for an early metal's d and 0.7 for a metal's p."}, "notes": ["Our DFT code projects the states on free atoms' orbitals, made orthogonal by Löwdin's method, and our own script averages over energy, so counts and shares are approximate.", "A shell's centre is the mean energy of the middle 80% of its filled states, over all its element's atoms, and its marks are the means around their 10% and 90% points. Its count includes its share of the bonds, so a formally empty shell has one too.", "What a shell has below the lowest energy that is counted, as in the 2s bands of N, O and F, is left out, so its count can be short.", "Energies are from the valence-band top, and states are counted down to −12 eV. A shell may have gaps between its marks, so its centre is a mean and needn't be a level. Weight in a distant band can pull a mark far out, and the centre too.", "The shares of the highest filled and the lowest empty state are means over any states that are degenerate with them. Those within 0.3 eV can differ, since a flatter band nearby can outweigh that state.", "The rest of the states lies in shells that aren't named, such as most elements' outer s, or in no orbital, as between the atoms. Most metals' empty p shells aren't projected on, so their neighbours' counts and shares take in part of that weight.", "The empty d shell of Ca is projected on for the shares, and not for the counts.", "The d shell of Ca is wide enough to take in part of the neighbours' states, so its weight in the filled states can be too high.", "The remaining notes are on the crystal's structure and ground state.", "r²SCAN can choose the wrong magnetic order, or give one to a crystal that really has none."], "caution": "The crystal's structure or ground state is in some doubt; see the notes after the results.", "values": {"filled_shells": {"Tc 4d": {"electrons_per_atom": 4.6, "centre_eV": -4.21, "lower_mark_eV": -5.6, "upper_mark_eV": -0.2}, "O 2p": {"electrons_per_atom": 5.2, "centre_eV": -3.13, "lower_mark_eV": -5.2, "upper_mark_eV": -1.9}}, "shares_within_0.3_eV_of_the_valence_band_top_percent": {"Tc 4d": 53, "O 2p": 42, "Ca 3d": 2, "the rest": 4}, "shares_within_0.3_eV_of_the_conduction_band_bottom_percent": {"Tc 4d": 57, "O 2p": 38, "Ca 3d": 2, "the rest": 4}, "shares_of_the_highest_filled_state_percent": {"Tc 4d": 52, "O 2p": 44, "Ca 3d": 1, "the rest": 3}, "shares_of_the_lowest_empty_state_percent": {"Tc 4d": 58, "O 2p": 35, "Ca 3d": 2, "the rest": 5}, "other_spins_edge_below_the_valence_band_top_eV": 1.62, "other_spins_edge_above_the_conduction_band_bottom_eV": 0.77, "top_and_bottom_have_opposite_spins": false}, "structure": {"cell": {"a": 5.665, "b": 9.836, "c": 5.725, "beta": 109.38}, "sites": [["Na", "2a", 0, 0, 0], ["Na", "4g", 0, 0.3376, 0], ["Ca", "4h", 0, 0.168, 0.5], ["Tc", "2d", 0, 0.5, 0.5], ["O", "4i", 0.2821, 0, 0.7042], ["O", "8j", 0.2179, 0.3539, 0.7146]], "relaxed_in": "r²SCAN", "starting_structure": "a calculated one from the Alexandria database"}, "ground_state": {"method": "r²SCAN", "program": "our DFT code", "energy_above_hull_meV_per_atom": 1, "magnetic_order": "ferromagnetic", "kind_of_order_is_decided_in_this_method": false}, "notes_on_the_results": {"notes": ["The remaining notes are on the crystal's structure and ground state.", "The magnetic order is undecided, since the lowest states are too close to rank with confidence.", "The gap depends on the order: in r²SCAN and on the same k-points, another state, with opposed spins and no net moment, has a gap that is 0.13 eV wider.", "A distortion to a lower symmetry shifts atoms by up to 0.04 Å, which is averaged out in the structure that is given.", "Without a U, the gap in r²SCAN of a compound with moments on an open d shell can be several times too narrow."]}, "run_times": {"this_property": ["Our DFT code, r²SCAN single point with density of states, 2 runs (24 atoms, 108 k-points, 600-point k-mesh for the density of states, spin-polarised): 1.7 to 4.8 min each on 16 vCPUs.", "Of these, the runs added for the analysis of the shells (methods run: r²SCAN) used 28 vCPU-minutes.", "Of these, the runs added for the analysis of the band edges (methods run: r²SCAN) used 77 vCPU-minutes.", "A calculation may also rest on runs that weren't added for it."]}}